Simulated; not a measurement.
{"reaction": "[HfBr4]2 → 2 HfBr4", "what": "Splitting the dimer of hafnium tetrabromide, in the gas", "about": "Each species is calculated as one uncharged molecule in vacuum, in its lowest form found, whatever its form in a real solid, liquid or vapour. Molecules are chosen to fill series, and some have never been made.", "series": ["Splitting the dimer of MBr4, in the gas", "Splitting the dimer of HfZ4, in the gas"], "method": {"program": "The DFT code, in Gaussian basis sets, with all electrons and scalar relativity (X2C).", "structures": "Shapes, conformers and spins were searched with the learned potential OrbMol-v2. The lowest few of each spin were then relaxed in PBE0-D3(BJ), which also gave the harmonic vibrations. That used x2c-TZVPPall on C and H, and the energies' basis on other atoms.", "energies": "Single points on those structures, each with a search for lower electronic states, in x2c-TZVPPall (quadruple zeta from K on) with added diffuse functions, and with no counterpoise correction. Open shells are unrestricted, and so is a singlet where that lowers it. Each species has the spin that is lowest in ωB97M-V, which is the main method. ωB97M(2) is a double hybrid.", "CCSD(T)": "On restricted Hartree–Fock orbitals, in x2c-TZVPPall, plus MP2's change on going to x2c-QZVPPall with added diffuse functions. Hf to Hg instead have cc-pwCVTZ-PP and cc-pwCVQZ-PP, with core potentials. The valence is correlated, with any shells just under it, and the rest is frozen. It isn't extrapolated to a complete basis.", "thermal_terms": "An ideal gas at 1 bar, of rigid rotors with PBE0-D3(BJ)'s unscaled harmonic vibrations. The entropy of modes under about 100 cm⁻¹ is damped by Grimme's formula. Only one conformer counts, so entropies and free energies of floppy molecules are rough. All the methods share these terms, and the spin–orbit shift.", "charges_and_bond_orders": "Intrinsic charges and spin populations come from the DFT code's own form of intrinsic atomic orbitals, and bond orders are Wiberg–Mayer indices in similar orbitals.", "spin_orbit_coupling": "Its shift is that of self-consistent two-component PBE0, in a triple-zeta basis with spin–orbit core potentials on heavy atoms. A light degenerate radical has its first-order lowering instead, and a free F, Cl or Br atom has its hydride's shift plus that lowering (an atom's from the DFT code's built-in PBE atom)."}, "check_against_measurements": "This reaction counts as unchecked, as the check had too few cases like it. On 20 measured enthalpies of splitting dimers (halides of Li, Na, K, Al, Ga, In, Sn and Fe, and Al2Me6), ωB97M-V is off by a mean of 5 kJ/mol (3.1%), and passes the marks that were set beforehand.", "check_of_the_search": "Of 139 random reactions that were searched again, with 2.5 times the effort and other random starts, 0 of 263 species and 2 of 32 saddles came out over 4 kJ/mol lower. The largest fall in a barrier was 41 kJ/mol (13%). The reaction enthalpies moved by a mean of 0.1 kJ/mol (0.04%). That leaves out 1 whose repeat hadn't ended.", "products_less_reactants": {"enthalpy_at_298_K_kJ_per_mol": {"ωB97M-V": 28.4, "PBE0-D3(BJ)": 28.0, "r²SCAN-D4": 15.0, "ωB97M(2)": 32.8, "CCSD(T)": 30.5}, "agreement": "The 5 values agree on its sign. They span 18 kJ/mol, or 63% of ωB97M-V's.", "its_parts_kJ_per_mol": {"ωB97M-V electronic energy": 33.7, "spin–orbit shift": -0.4, "PBE0-D3(BJ) zero-point energy": -1.6, "heating to 298 K": -3.3}, "PBE0-D3(BJ)_entropy_at_298_K_J_per_mol_K": 152, "ωB97M-V_Gibbs_energy_at_1_bar_kJ_per_mol": {"298 K": -17, "500 K": -50, "700 K": -84}, "D3(BJ)_dispersion's_part_of_PBE0's_value_kJ_per_mol": 28.9}, "ceilings_on_the_rate": {"method": "A rough ceiling, as no path was searched: the equilibrium constant, times the rate at which the two products would rejoin if every collision of hard spheres 5 Å across did so, and at most kT/h. A barrier to rejoining, a change of spin or the need to line up makes the real rate lower, perhaps by powers of ten. It's the forward rate alone, in the high-pressure limit, so a small molecule at a reactor's pressure can be far slower, and a surface far faster. The rates aren't checked against measurements, and an error of 10 kJ/mol changes one 8-fold at 300 °C. The methods share their entropies, whose error can be tenfold too, and isn't in the spread.", "200 °C": "In every method it's at the cap that kT/h sets, 10^13.0 per s, so the energies don't limit it.", "300 °C": "In every method it's at the cap that kT/h sets, 10^13.1 per s, so the energies don't limit it.", "400 °C": "In every method it's at the cap that kT/h sets, 10^13.1 per s, so the energies don't limit it."}, "species": [{"species": "[HfBr4]2", "name": "hafnium tetrabromide dimer", "formula": "Br8Hf2", "spin": "singlet", "starts_relaxed": {"by the learned potential": 56, "by DFT, until clearly higher": 5}, "in_PBE0-D3(BJ)": {"bonds_to_the_centre": [{"ligand": "Br", "count": 4, "distances_Å": {"Hf–Br": 2.464}, "bond_order": 1.11, "relaxed_force_constant_N_per_m": 201, "ligand's_intrinsic_charge_e": -0.26}, {"ligand": "Br", "count": 2, "binds": "bridging", "distances_Å": {"Hf–Br": [2.634, 2.794]}, "sum_of_those_bonds'_orders": 1.09, "ligand's_intrinsic_charge_e": -0.26}, {"ligand": "Br", "count": 2, "distances_Å": {"Hf–Br": 2.443}, "bond_order": 1.17, "relaxed_force_constant_N_per_m": 208, "ligand's_intrinsic_charge_e": -0.23}], "angles_degrees": {"Br–Hf–Br": [77, 85, 88, 92, 99, 102, 112, 113, 132, 163]}, "distance_between_the_centres_Å": 4.125, "bond_order_between_the_centres": 0.0, "centre's_charge_e": {"intrinsic": 1.01, "Bader": 2.29}, "dipole_moment_D": 0.3, "highest_filled_level_eV": -8.45, "orbital_gap_eV": 5.54, "zero_point_energy_kJ_per_mol": 18.3, "entropy_at_298_K_J_per_mol_K": 653, "strongest_harmonic_infrared_bands_[cm⁻¹,km/mol]": [[144, 16], [196, 51], [244, 81], [263, 100], [274, 73]], "atoms_Å": "Hf 0.000 0.000 0.000; Br -0.835 -1.426 1.828; Br -2.394 -1.358 -5.080; Br 0.197 1.418 -2.400; Br -1.367 -1.501 -1.677; Hf -0.293 -0.554 -4.077; Br 0.444 0.927 -5.904; Br 2.394 -0.487 0.009; Br 1.432 -2.285 -4.084; Br -0.484 2.198 1.000"}}, {"species": "HfBr4", "name": "hafnium tetrabromide", "formula": "Br4Hf", "spin": "singlet", "starts_relaxed": {"by the learned potential": 16, "by DFT, until clearly higher": 3}, "in_PBE0-D3(BJ)": {"bonds_to_the_centre": [{"ligand": "Br", "count": 4, "distances_Å": {"Hf–Br": 2.448}, "bond_order": 1.13, "relaxed_force_constant_N_per_m": 223, "ligand's_intrinsic_charge_e": -0.26}], "angles_degrees": {"Br–Hf–Br": [109, 110]}, "centre's_charge_e": {"intrinsic": 1.05, "Bader": 2.27}, "dipole_moment_D": 0.0, "highest_filled_level_eV": -8.84, "orbital_gap_eV": 6.58, "zero_point_energy_kJ_per_mol": 8.3, "entropy_at_298_K_J_per_mol_K": 402, "strongest_harmonic_infrared_bands_[cm⁻¹,km/mol]": [[275, 135]], "atoms_Å": "Hf 0.000 0.000 0.000; Br -1.621 -1.117 -1.455; Br 2.182 0.061 -1.109; Br -0.751 2.286 0.452; Br 0.190 -1.232 2.108"}}], "notes_on_the_results": {"remarks": ["The dimer is bridged by 2 Br."]}, "run_times": ["search over shapes, conformers and spins, with the learned potential OrbMol-v2, 2 runs (5 to 10 atoms): 16 to 109 s each on 4 vCPUs (AMD EPYC).", "PBE0-D3(BJ) relaxations and vibrations, in the DFT code (10 atoms): 3,195 s on 16 vCPUs (AMD EPYC).", "single points in four functionals, with PBE0's charges and bond orders, in the DFT code (10 atoms): 326 s on 16 vCPUs (AMD EPYC).", "PBE0-D3(BJ) relaxations and vibrations, in the DFT code (5 atoms): 403 s on 8 vCPUs (AMD EPYC).", "single points in four functionals, with PBE0's charges and bond orders, in the DFT code (5 atoms): 71 s on 8 vCPUs (AMD EPYC).", "PBE0 single points without and with spin–orbit coupling, in the DFT code (10 atoms): 31 s on 16 vCPUs (AMD EPYC).", "CCSD(T) in a triple-zeta basis, and MP2 in a quadruple-zeta one, in the DFT code (10 atoms): 58 s on one H200.", "PBE0 single points without and with spin–orbit coupling, in the DFT code (5 atoms): 11 s on 4 vCPUs (AMD EPYC).", "CCSD(T) in a triple-zeta basis, and MP2 in a quadruple-zeta one, in the DFT code (5 atoms): 119 s on 16 vCPUs (AMD EPYC)."]}